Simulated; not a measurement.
{"formula": "La5Ru2", "space_group": "C2/c", "property": "surface energy and work function", "of": {"face": "(1 0 0)", "termination": "La, with Ru at 1.76 Å beneath it as cut"}, "method": {"name": "r²SCAN on a slab", "program": "dft", "known_error": "In our r²SCAN tests, work functions were 0.2 eV too low on average and up to 0.7 (37 faces of 16 crystals), and five elements' mean surface energies within 21% of measurement; compounds' are untested."}, "notes": ["The surface stress is rough: in our test on one face of a metal, it went from 0.8 to 1.9 N/m with the mesh and the thickness.", "The cut breaks 28.0 La–La (3.64 to 3.93 Å) and 8.0 La–Ru (3.30 Å) bonds per nm², for the two new faces together.", "The slab is bare and stoichiometric. A learned potential (PET-OMat) chose its cut and starting positions, from which r²SCAN relaxed it. A reconstruction may have been missed, and no other thickness was tried."], "values": {"surface_energy_J_per_m2": 0.7, "work_function_eV": 2.56, "tensile_surface_stress_averaged_over_directions_N_per_m": 0.3, "outer_atoms_move_out_from_slab_middle_A": {"La": -0.16}}, "structure": {"cell": {"a": 16.896, "b": 6.849, "c": 7.305, "beta": 93.37}, "sites": [["La", "4e", 0, 0.073, 0.25], ["La", "8f", 0.0929, 0.3856, 0.8955], ["La", "8f", 0.2145, 0.0709, 0.3309], ["Ru", "8f", 0.1103, 0.2241, 0.5855]], "relaxed_in": "r²SCAN", "starting_structure": "a calculated one from the Materials Project", "slab": {"atoms": 28, "thickness_A": 16.9, "surface_cell": {"a": 6.85, "b": 7.31, "gamma": 90.0}}}, "ground_state": {"method": "r²SCAN", "program": "dft", "energy_above_hull_meV_per_atom": 6, "magnetic_order": "none"}, "run_times": {"this_property": ["The learned potential PET-OMat, first guess at the structure, which DFT may not use (14 atoms): 12 s on 4 vCPUs (AMD EPYC).", "The learned potential PET-OMat, screening and relaxations of candidate slabs, 3 runs (at most 112 atoms): from 73 s (1 face) to 7.1 min (14 faces) on 16 vCPUs (AMD EPYC), summing to 10 min.", "r²SCAN relaxation in a fixed cell, 4 runs (cell with vacuum): from 80 s (28 atoms, 30 k-points, 7 steps) to 12 min (56 atoms, 18 k-points, 9 steps) on 16 vCPUs (AMD EPYC), summing to 18 min.", "r²SCAN single point, 8 runs: from 58 s (28 atoms, 64 k-points, cell with vacuum) to 6.7 min (56 atoms, 32 k-points, cell with vacuum) on 16 vCPUs (AMD EPYC), summing to 16 min.", "Together these used 12 vCPU-hours.", "These runs were for 4 cuts of its faces together."]}}